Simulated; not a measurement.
{"formula": "Ta3W", "space_group": "P4/mmm", "property": "plasma frequency and Fermi velocity", "method": {"name": "r²SCAN", "program": "The DFT code and BoltzTraP2 26.3.1", "known_error": "In our tests on 28 metals, its plasma frequencies missed the measured ones by 13% in the median and were mostly too high, most of all in the magnets Fe and FeSn, at 1.7 and 2.6 times the measured."}, "notes": ["BoltzTraP2 interpolated the bands from 272 irreducible k-points. The sums over the Fermi surface are at 300 K, without spin–orbit coupling. The plasma frequency is Drude's, unscreened. All electrons are taken to have one mean free path λ, which isn't calculated. Correlations that make electrons heavier are left out."], "caution": "The crystal's structure or ground state is in some doubt; see the notes after the results.", "structure": {"cell": {"a": 4.615, "c": 3.265}, "sites": [["Ta", "1a", 0, 0, 0], ["Ta", "2e", 0, 0.5, 0.5], ["W", "1c", 0.5, 0.5, 0]], "relaxed_in": "r²SCAN", "starting_structure": "a calculated one from the Alexandria database"}, "values": {"plasma_frequency_eV": 8.18, "rms_fermi_velocity_1e5_m_per_s": 6.74, "resistivity_times_mean_free_path_1e-16_ohm_m2": 5.25, "lowest_plasma_frequency_eV": 8.03, "highest_plasma_frequency_eV": 8.48, "resistivity_times_mean_free_path_along_best_axis_1e-16_ohm_m2": 4.8, "resistivity_times_mean_free_path_along_worst_axis_1e-16_ohm_m2": 5.51}, "ground_state": {"method": "r²SCAN", "program": "dft", "energy_above_hull_meV_per_atom": 28, "magnetic_order": "none"}, "notes_on_the_results": {"notes": ["The plasma frequency is 8.03 eV in the ab plane and 8.48 along c, with a root mean square of 8.18.", "The resistivity times λ is 5.51 × 10⁻¹⁶ Ω m² in the ab plane and 4.80 along c, with a harmonic mean of 5.25.", "The remaining notes are on the crystal's structure and ground state.", "The crystal lies 28 meV per atom above another structure of this formula, one from Alexandria in space group Immm."]}, "run_times": {"this_property": ["r²SCAN single point with band energies, 3 runs (4 atoms, 576 k-points): from 12 s (bands at 110 k-points) to 14 s (bands at 272 k-points) on 4 vCPUs (AMD EPYC), summing to 38 s.", "BoltzTraP2, band interpolation and Boltzmann transport, 2 runs (4 atoms, 5 bands): 12 s (110 irreducible k-points) and 17 s (272 irreducible k-points) on 4 vCPUs (AMD EPYC).", "Together these used 4.5 vCPU-minutes."]}}